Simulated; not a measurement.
{"formula": "AgBiSe2", "space_group": "R-3m", "property": "point defect", "of": {"defect": "Sn on Bi's site"}, "method": {"name": "DD-RSH-CAM supercell at one k-point, with the atoms held where r²SCAN left them after a search in PBEsol, and corrected for its size", "program": "VASP 6.6.1, with our DFT code for the band gap and the permittivities, and pydefect 0.10.1 for the correction", "known_error": "Seventeen donors' levels were 0.19 eV from measured ones on average, but the six deeper than 0.1 eV were 0.4 off and the worst 1.7."}, "notes": ["Charges from +1 to −1 were calculated, in a supercell of 48 atoms whose images lie 10.9 Å apart. There, at one mean-value k-point, away from Γ, VASP relaxed nine defect structures with PBEsol, and then, with r²SCAN, the best at each charge that the defect held. A relaxation stops, often at its first step in the second functional, once it is predicted to gain under 4 meV more in the first or 8 meV in the second, and that gain is counted. One that runs out of steps may have up to 50 meV left. The size correction (after Kumagai and Oba) uses a static permittivity of 41 to 105 by axis.", "Only the nearest neighbours are listed, so longer bonds may be left out.", "The remaining notes are on the crystal's structure and ground state.", "A measured crystal that otherwise matches it is reported with a distortion to a lower symmetry, which the calculated one lacks.", "r²SCAN puts Cu's and Ag's filled d levels too high, so such a compound's gap is typically 0.6 to 1.1 eV too narrow, and can close.", "With spin–orbit coupling a gap in r²SCAN is usually too narrow, so it needn't be nearer the real one than the gap without."], "caution": "Some of these results are doubtful; see the notes after them.", "structure": {"cell": {"a": 4.171, "c": 19.801}, "sites": [["Ag", "3a", 0, 0, 0], ["Bi", "3b", 0, 0, 0.5], ["Se", "6c", 0, 0, 0.2538]], "relaxed_in": "r²SCAN", "starting_structure": "a measured one from the Crystallography Open Database"}, "values": {"host_band_gap_eV": 0.68}, "ground_state": {"method": "r²SCAN", "program": "our DFT code", "energy_above_hull_meV_per_atom": 0, "magnetic_order": "none"}, "notes_on_the_results": {"notes": ["VASP then ran DD-RSH-CAM on three of the defect's structures and on the perfect cell, with the atoms held. Those are the states that were stable in r²SCAN or might become so, and the hybrid hasn't tested any other charge. The valence-band top is the perfect cell's highest level, moved by r²SCAN's step from its k-point to the true top, and the gap of 0.7 eV is DD-RSH-CAM's by our DFT code. These values leave out spin–orbit coupling, which narrows the ground state's gap by 0.28 eV. DD-RSH-CAM's share of exact exchange falls from 100% at short range to 5% at long range, which is the inverse of the crystal's electronic permittivity, and is half way between at 0.4 Å.", "The study in r²SCAN has these doubts. At a charge of +1, but for the move of the valence-band top to HSE06's, holes are bound hardly more deeply than in the perfect crystal, if at all, and may lie on the host. So that charge isn't counted. Whether a charge more positive than −1 is stable isn't known, since that turns on an energy that this method can't give. The hybrid ran only on its structures, so a level beside a charge of +1 isn't settled here either.", "As the Fermi level rises through the gap, the defect's charge seems to go from +1 to −1. (+1/−1) isn't settled, and came out 0.27 eV above the valence-band top and 0.41 eV below the conduction-band bottom. It takes more than one electron at once (negative U), and there the charge 0 lies 0.13 eV higher.", "Counting from the valence-band top, the study from r²SCAN's energies, in HSE06's gap of 0.7 eV, has (+1/−1) at 0.23 eV. That puts (+1/−1) 0.49 eV below HSE06's conduction-band bottom. Not all of that study's levels are settled.", "At a charge of −1, it has 6 Se at 2.98 to 3.01 Å, where Bi had 6 Se at 2.96 Å. At a charge of +1, it has 6 Se at 2.74 to 2.83 Å, where Bi had 6 Se at 2.96 Å.", "The remaining notes are on the crystal's structure and ground state.", "The crystal's relaxation began in space group P-3m1 with 12 atoms in the primitive cell, and ended within 0.03 Å of the higher symmetry of space group R-3m.", "Learned potentials relaxed some other structures of this formula and put them higher, and DFT didn't calculate them, so one may still be lower."]}, "run_times": {"this_property": ["Our DFT code, r²SCAN DFPT permittivity and Born charges with their ground state (4 atoms, 256 k-points, 1,372-point k-mesh for the density and further k-points of its own for the field's response): 2.6 min on 4 vCPUs (AMD EPYC).", "Our DFT code, RPA@r²SCAN dielectric matrix at one q-point with its ground state (4 atoms, 4 k-points, 892 empty bands, 150 eV screening cutoff): 10 s on 4 vCPUs (AMD EPYC).", "Our DFT code, DD-RSH-CAM single point, 2 runs (4 atoms, 196 k-points): 24 to 29 s each on 16 vCPUs (AMD EPYC).", "Our DFT code, DD-RSH-CAM's screened stand-in single point with band energies (4 atoms, 196 k-points, bands at 7 k-points): 84 s on 16 vCPUs (AMD EPYC).", "Our DFT code, HSE06 single point with band energies (4 atoms, 196 k-points, bands at 7 k-points): 80 s on 16 vCPUs (AMD EPYC).", "Our DFT code, HSE06 single point (4 atoms, 196 k-points): 23 s on 16 vCPUs (AMD EPYC).", "Our DFT code, r²SCAN single point with band energies (4 atoms, 196 k-points, bands at 4 k-points): 7 s on 4 vCPUs (AMD EPYC).", "Our DFT code, r²SCAN DFPT Γ-point phonons, permittivity and Born charges with their ground state (4 atoms, 256 k-points, 1,372-point k-mesh for the density and further k-points of its own for the field's response): 53 s on 16 vCPUs (AMD EPYC).", "pydefect, finite-size charge corrections, 10 runs: 2 to 4 s each on 4 vCPUs, summing to 27 s.", "Its runs, timed or not, include those on the perfect crystal, and the semilocal search for the defect's structures."]}}